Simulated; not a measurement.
{"formula": "Cd3In2Cl8", "space_group": "C2/m", "property": "band gap", "method": {"name": "HSE06, without phonons or spin–orbit coupling, but for the values that name the coupling", "program": "dft", "known_error": "In our tests on 31 oxides and halides of Zn, Cd, Ga, In, Ge, Sn or Sb, HSE06's gap was nearly always narrower than the measured one, by 0.55 eV on average."}, "notes": ["HSE06's band edges were sought on its k-mesh, at points where the ground state's bands lie at or near their edges, and where its own levels pointed to a narrower gap. So a place that symmetry doesn't fix is usually taken from those bands, and is only rough.", "Coordinates of k are in the reciprocal axes of the conventional cell."], "structure": {"cell": {"a": 15.332, "b": 7.699, "c": 6.709, "beta": 107.53}, "sites": [["Cd", "2a", 0, 0, 0], ["Cd", "4h", 0, 0.2578, 0.5], ["In", "4i", 0.2735, 0, 0.8383], ["Cl", "4i", 0.0995, 0, 0.4016], ["Cl", "4i", 0.3907, 0, 0.5536], ["Cl", "8j", 0.0981, 0.2384, 0.8935]], "relaxed_in": "r²SCAN+rVV10", "starting_structure": "a calculated one from the Alexandria database"}, "values": {"band_gap_eV": 3.7, "gap_type": "indirect", "valence_top_at": "near k = (0, 0.61, 0)", "conduction_bottom_at": "zone-boundary point k = (1, 0, 0)", "least_direct_gap_eV": 3.8, "least_direct_gap_at": "zone-boundary point k = (1, 0, 0)", "band_gap_with_spin_orbit_eV": 3.69}, "ground_state": {"method": "r²SCAN+rVV10", "program": "dft", "energy_above_hull_meV_per_atom": 39, "band_gap_eV": 3.15, "magnetic_order": "none"}, "notes_on_the_results": {"notes": ["The gap with spin–orbit coupling is HSE06's, less the 0.01 eV that the coupling takes from the gap in r²SCAN on this structure."]}, "run_times": {"this_property": ["HSE06 single point with band energies (13 atoms, 16 k-points, bands at 6 k-points): 20 s on 16 vCPUs (Intel Xeon).", "r²SCAN single point (13 atoms, 30 k-points): 14 s on 4 vCPUs (Intel Xeon).", "r²SCAN single point (13 atoms, 120 k-points): 9 s on 16 vCPUs (Intel Xeon).", "r²SCAN single point with band energies, 2 runs (13 atoms, 30 k-points): 6 s (bands at 39 k-points) and 11 s (bands at 79 k-points) on 16 vCPUs (Intel Xeon).", "r²SCAN+SOC single point with band energies (13 atoms, 30 k-points, with a search for the band edges over many further k-points): 29 s on 16 vCPUs (Intel Xeon).", "Together these used 21 vCPU-minutes.", "Of these, the runs added for a study of the band edges with spin–orbit coupling (methods run: r²SCAN, r²SCAN+SOC) used 16 vCPU-minutes.", "A calculation may also rest on runs that weren't added for it."]}}